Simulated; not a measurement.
{"formula": "SrHgSn", "space_group": "P6_3mc", "property": "electron–phonon coupling and superconductivity", "method": {"name": "Harmonic phonons and their coupling to the electrons by linear response in PBEsol, with spin–orbit coupling, and then the isotropic Eliashberg equations, with an assumed μ* of 0.13, the conventional value (arXiv:cond-mat/9604124), which we take at the phonons' root mean square energy", "program": "dft", "known_error": "In our tests on 11 heavy superconductors it gave 0.4 to 3.4 times the measured transition temperatures, and typically 0.8 times."}, "notes": ["The mesh of phonons stands for a supercell 15 Å wide. The electrons' smearing of 0.4 eV, with which the phonons were calculated, can hide a weak charge-density wave. For the sums over the Fermi surface, the phonons and their coupling were interpolated onto a much denser mesh.", "With an eighth of the points on the mesh for the Fermi surface, λ comes out within 1%. The full mesh's density of states is within 3% of the converged one. The phonons' own mesh wasn't refined. At q = (0.5, 0, 0) and q = (0.5, 0, 0.5) in the reciprocal axes of the cell that is given, where a distortion would double the primitive cell, the phonons are merely interpolated, so an instability there could be missed.", "A transition temperature of zero means that none was found down to 0.1 K.", "It's in PBEsol since we don't run r²SCAN's linear response with spin–orbit coupling."], "caution": "Some of these results are doubtful; see the notes after them.", "values": {"electron_phonon_coupling_lambda": 0.17, "lambda_by_the_element_that_moves": {"Sr": 0.04, "Hg": 0.07, "Sn": 0.05}, "three_lowest_branches_share_of_lambda_percent": 32, "most_strongly_coupled_share_of_the_zone_that_gives_half_of_lambda_percent": 16, "superconducting_temperature_K": 0.0, "superconducting_temperature_at_other_mu_star_K": {"0.10": 0, "0.16": 0}, "superconducting_temperature_anisotropic_K": 0.0, "sommerfeld_coefficient_with_phonon_enhancement_mJ_per_K2_per_mol_of_formula_units": 1.1, "states_of_both_spins_at_fermi_level_per_eV_per_atom": 0.13, "plasma_energy_eV": 1.6, "root_mean_square_fermi_speed_1e6_m_per_s": 0.46, "coupling_weighted_logarithmic_mean_phonon_energy_meV": 7.9, "coupling_weighted_root_mean_square_phonon_energy_meV": 10, "lambda_times_mean_square_phonon_energy_meV2": 18, "phonon_energy_below_which_half_of_lambda_lies_meV": 8.0, "highest_phonon_energy_meV": 19}, "structure": {"cell": {"a": 4.932, "c": 8.345}, "sites": [["Sr", "2a", 0, 0, 0], ["Hg", "2b", "1/3", "2/3", 0.2046], ["Sn", "2b", "1/3", "2/3", 0.7825]], "relaxed_in": "r²SCAN", "starting_structure": "a calculated one from the Materials Project"}, "ground_state": {"method": "r²SCAN", "program": "dft", "energy_above_hull_meV_per_atom": 0, "magnetic_order": "none"}, "notes_on_the_results": {"notes": ["The values aren't for the structure given, but for the one to which it relaxes again in PBEsol without spin–orbit coupling, where its volume is 4.7% smaller and its cell's proportions change by 4%.", "The remaining notes are on the crystal's structure and ground state.", "Learned potentials relaxed some other structures of this formula and put them higher, and DFT didn't calculate them, so one may still be lower."]}, "run_times": {"this_property": ["PBEsol single point, 2 runs (6 atoms): 6 s (75 k-points) and 15 s (700 k-points) on 4 vCPUs (Intel Xeon).", "PBEsol relaxation (6 atoms, 320 k-points, 7 steps): 21 s on 4 vCPUs (Intel Xeon).", "PBEsol+SOC DFPT electron–phonon coupling with its ground state, Boltzmann resistivity and Eliashberg equations (6 atoms, 144 k-points, 18-point q-mesh, 3,888-point fine k- and q-mesh): 29 min on 60 vCPUs (Intel Xeon).", "Together these used 29 vCPU-hours."]}}